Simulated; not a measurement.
{"formula": "Ba2ZrS4", "space_group": "I4/mmm", "property": "orbital make-up of the electronic states", "method": {"name": "r²SCAN+rVV10, with Löwdin's projections of the states", "program": "our DFT code", "known_error": "In our tests on 61 crystals, our DFT code and VASP agreed within 0.05 eV on a centre and 1 point on a share nine times in ten, but another choice of orbitals often changes a share by 10 to 60% of itself, and typically moves a centre by 0.1 eV, or by 0.3 for an early metal's d and 0.7 for a metal's p."}, "notes": ["Our DFT code projects the states on free atoms' orbitals, made orthogonal by Löwdin's method, and our own script averages over energy, so counts and shares are approximate.", "A shell's centre is the mean energy of the middle 80% of its filled states, over all its element's atoms, and its marks are the means around their 10% and 90% points. Its count includes its share of the bonds, so a formally empty shell has one too.", "Energies are from the valence-band top, and states are counted down to −17 eV. A shell may have gaps between its marks, so its centre is a mean and needn't be a level. Weight in a distant band can pull a mark far out, and the centre too.", "The shares of the highest filled and the lowest empty state are means over any states that are degenerate with them. Those within 0.3 eV can differ, since a flatter band nearby can outweigh that state.", "The rest of the states lies in shells that aren't named, such as most elements' outer s, or in no orbital, as between the atoms. Most metals' empty p shells aren't projected on, so their neighbours' counts and shares take in part of that weight.", "The empty d shell of Ba is projected on for the shares, and not for the counts.", "The d shell of Ba is wide enough to take in part of the neighbours' states, so its weight in the filled states can be too high.", "These states are calculated without spin–orbit coupling, which would split Ba 5p."], "caution": "The crystal's structure or ground state is in some doubt; see the notes after the results.", "structure": {"cell": {"a": 4.96, "c": 15.76}, "sites": [["Ba", "4e", 0, 0, 0.3582], ["Zr", "2a", 0, 0, 0], ["S", "4c", 0, 0.5, 0], ["S", "4e", 0, 0, 0.1636]], "relaxed_in": "r²SCAN+rVV10", "starting_structure": "a calculated one from the Materials Project"}, "values": {"filled_shells": {"Ba 5p": {"electrons_per_atom": 6.0, "centre_eV": -12.19, "lower_mark_eV": -12.8, "upper_mark_eV": -11.2}, "Zr 4d": {"electrons_per_atom": 2.7, "centre_eV": null, "lower_mark_eV": null, "upper_mark_eV": -1.6}, "S 3p": {"electrons_per_atom": 5.1, "centre_eV": -1.75, "lower_mark_eV": -3.5, "upper_mark_eV": -0.4}}, "shares_within_0.3_eV_of_the_valence_band_top_percent": {"S 3p": 92, "Ba 5d": 5, "Zr 4d": 1, "the rest": 3}, "shares_within_0.3_eV_of_the_conduction_band_bottom_percent": {"Zr 4d": 83, "Ba 5d": 7, "S 3p": 5, "the rest": 5}, "shares_of_the_highest_filled_state_percent": {"S 3p": 97, "Ba 5d": 2, "the rest": 1}, "shares_of_the_lowest_empty_state_percent": {"Zr 4d": 88, "Ba 5d": 7, "the rest": 5}}, "ground_state": {"method": "r²SCAN+rVV10", "program": "our DFT code", "energy_above_hull_meV_per_atom": 0, "magnetic_order": "none"}, "notes_on_the_results": {"notes": ["Part of Zr 4d lies far down, among the s bands, which pull its lower mark down to −10.7 eV, and can pull its centre too, which comes out at −3.52 eV, so neither is given as a value.", "The highest energy at which Ba 5p holds most of the states is −12.08 eV, with no empty range between that and the next filled states.", "The remaining notes are on the crystal's structure and ground state.", "At its size, the gap in r²SCAN+rVV10 is typically 20 to 40% too narrow, by our tests, and can be under half the real one."]}, "run_times": {"this_property": ["Our DFT code, r²SCAN+rVV10 single point with density of states, 2 runs (7 atoms, 6×6×6 k-mesh, 12×12×12 k-mesh for the density of states): 15 to 17 s each on 16 vCPUs (AMD EPYC).", "Of these, the runs added for the analysis of the shells used 4.5 vCPU-minutes.", "Of these, the runs added for the analysis of the band edges used 4.0 vCPU-minutes."]}}